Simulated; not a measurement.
{"fragment": "Al(CH3CH(CH2)CH3)F2", "formula": "AlC4H9F2", "abbreviations": {"CH3CH(CH2)CH3": "isobutyl, C4H9"}, "face": "γ-TiAl(110)", "about": "Part of a network of reactions for the thermal atomic layer deposition of TiAl on itself. The slab was cut from the crystal at rev-vdW-DF2's lattice (a = 2.808, c = 4.064 Å), and is 8.4 Å thick, with its lowest 57% of atoms held and Al outermost. Its indices are those of the usual four-atom cell, whose a is √2 times that one. In rev-vdW-DF2 it had the lowest surface energy, by only 1 to 3%, of 8 endings of 5 low-index faces that aren't polar, each in its smallest cell, at chemical potentials midway between those of the film's equilibria with its two neighbouring solids. In rev-vdW-DF2's tests of this slab with Cl, CO and an adatom, a finer k-mesh than the energies' moved an energy of adsorption by up to 0.02 eV (1.3%), a wider cell (where the site was the same) by 0.02 eV (1.4%), and more held layers by 0.09 eV (6.0%), where the percentages are of those energies' mean size. The film is taken to be this form of the crystal, though it may grow in another, or be amorphous. The clean slab has no moment in rev-vdW-DF2, but r²SCAN+rVV10 has a magnetic state that is 5 meV an atom lower, which isn't used.", "method": "Plane-wave PAW DFT. rev-vdW-DF2 made the structures and vibrations, from starts that learned potentials proposed, and r²SCAN+rVV10, optB88-vdW and RPBE are single points on those structures. optB88-vdW is close kin to rev-vdW-DF2, so their agreement shows little, and RPBE has no dispersion, so it binds large fragments too weakly. A star marks what is adsorbed. Each fragment is alone in its cell on a clean face, where a film that grows is crowded and rough. Energies are electronic, with no zero-point energy unless they say so. The slab is Al48Ti36, with its lowest 48 atoms held, in a cell of 1.37 nm² by 27.5 Å, with a dipole correction. Its k-mesh is 2×2 shifted for structures and 3×3 for energies, which are extrapolated from a Gaussian smearing of 0.2 eV. Each energy had a search for lower electronic states. rev-vdW-DF2's also tested for a magnet, and the other methods have spin only where it found one. Free molecules and solids were relaxed in rev-vdW-DF2 too, in cells and meshes of their own, and each method has one cutoff for them and the slab. Atoms count as bonded within 1.22 times the sum of their covalent radii plus 0.1 Å, and hollows of different stacking aren't told apart. Wavenumbers are with the slab held still, so by the reduced mass the stretch of a bond to one of its atoms is too low, by up to about half where that atom is much the lighter.", "search": "The learned potential PET-MAD relaxed 112 starts, which were made by docking it at random sites. It then tried 96 changes to the lowest. Another learned potential relaxed 144 more starts. DFT relaxed 5 of the proposed structures.", "known_errors": ["Against 9 binding energies of H, O and small molecules on Ru, Rh and Ir, derived from measurements, the mean absolute error was 0.33 eV (29% of the mean size) in rev-vdW-DF2, 0.49 (43%) in r²SCAN+rVV10, 0.33 (29%) in optB88-vdW and 0.29 (25%) in RPBE. In rev-vdW-DF2, all of them were too strong. RPBE's error is mostly that of NH₃ and two alkanes, which it binds too weakly or not at all. In rev-vdW-DF2, 7 differences between them of over 0.2 eV (0.61 on average) were 25% off, and 100% had the right sign. So rev-vdW-DF2 missed our pass mark (0.2 eV and 25%, with differences under 50% off and 85% right in sign). Trends between faces are barely tested. No measured case had a halogen, a precursor or a large ligand, or was on Mo or a compound.", "In all 26 whole reactions that were checked against tabulated enthalpies (of metal halides, carbonyls and RuO₄), all four methods put the way from the gaseous precursor to the film too far uphill, by a mean 1.6 to 1.9 eV a molecule (47% to 57% of the mean size). Their spread doesn't show this error, and how it's shared among the steps is unknown.", "A random 75 early fragments were searched again, about three times as hard and from another seed. In rev-vdW-DF2 that found a state over 0.1 eV lower (3% of a mean formation energy) in 6 of them, by at most 0.8 eV. The larger ones among them had had about 50 to 65 starts on PET-MAD, where later ones have 112."], "first_starts_that_became_something_else_on_PET-MAD": {"Al(CH3CH(CH2)CH3)F* + F*": 3, "AlF2* + CH3CH(CH2)CH3*": 1}, "adsorption_energy_eV": {"reaction": "Al(CH3CH(CH2)CH3)F2(g) → Al(CH3CH(CH2)CH3)F2*", "rev-vdW-DF2": -2.04, "r²SCAN+rVV10": -2.3, "optB88-vdW": -2.1, "RPBE": -1.16, "range": "1.14 eV, 60% of their mean size (0.26 eV without RPBE)", "signs": "agree"}, "formation_energy_eV": {"reaction": "Al(solid) + 4 CH4(g) + 2 HF(g) → Al(CH3CH(CH2)CH3)F2* + 4.5 H2(g)", "rev-vdW-DF2": -2.16, "r²SCAN+rVV10": -2.14, "optB88-vdW": -2.52, "RPBE": -0.55, "range": "1.97 eV, 107% of their mean size (0.38 eV without RPBE)", "signs": "agree"}, "desorption": {"about": "Whole, by detailed balance with an ideal gas, assuming that every collision sticks with no barrier, on 15 sites a nm². It may react sooner. The adsorbate's atoms vibrate harmonically on a rigid slab, with imaginary modes and those under 50 cm⁻¹ raised to that, which understates the entropy of what is loosely bound.", "°C": [200, 300, 400], "rev-vdW-DF2_zero_point_change_on_adsorbing_eV": -0.01, "free_energy_of_adsorption_at_10_Pa_eV": {"rev-vdW-DF2": [-0.65, -0.37, -0.09], "r²SCAN+rVV10": [-0.91, -0.63, -0.35], "optB88-vdW": [-0.71, -0.43, -0.15], "RPBE": [0.23, 0.51, 0.79]}, "log10_rate_constant_per_s": {"rev-vdW-DF2": [-3.1, 0.6, 3.1], "r²SCAN+rVV10": [-5.9, -1.7, 1.2], "optB88-vdW": [-3.7, 0.1, 2.7], "RPBE": [6.3, 8.3, 9.7], "range": [12.2, 10.0, 8.5], "range_without_RPBE": [2.8, 2.3, 1.9]}}, "in_rev-vdW-DF2": {"bonded": "Al to 4 Al and 1 Ti; F to 1 Al (×2)", "bonds_to_the_slab_Å": {"Al1–Al(s)": [2.81, 2.82, 3.04, 3.08], "Al1–Ti(s)": [2.86], "F15–Al(s)": [1.89], "F16–Al(s)": [1.88]}, "own_bonds_Å": {"Al1–C2": 1.98, "C2–C5": 1.53, "C5–C7": 1.53, "C5–C11": 1.53, "Al1–F15": 1.86, "Al1–F16": 1.86}, "bader_charge_e": -1.05, "bader_charges_e": {"Al1": 1.65, "C2": -0.66, "C5": 0.08, "C7": 0.01, "C11": 0.03, "F15": -0.97, "F16": -0.97}, "work_function_eV": {"clean": 4.29, "with_it": 4.45}, "d_band_centre_of_the_bonded_atoms_when_clean_eV": 1.13, "largest_move_of_a_slab_atom_Å": 0.17, "wavenumbers_cm-1": "39 46 68 81 101 121 152 172 186 211 235 265 308 317 360 380 416 445 461 624 637 806 892 933 937 995 1050 1144 1158 1181 1300 1308 1346 1364 1383 1419 1435 1444 1449 2820 2873 2899 2911 2923 2959 2985 2990 2992", "poses_and_their_eV_above_it_on_the_structures_mesh": [["Al to 4 Al and 1 Ti; F to 1 Al (×2)", 0.0], ["Al to 4 Al and 1 Ti; F to 1 Al (×2)", 0.02]], "structure_Å": "Al1 0.00 0.00 1.59; C2 0.22 1.25 3.11; H3 1.29 1.54 3.10; H4 0.08 0.66 4.03; C5 -0.64 2.52 3.17; H6 -0.61 3.01 2.17; C7 -2.11 2.19 3.47; H8 -2.53 1.48 2.74; H9 -2.74 3.09 3.47; H10 -2.20 1.71 4.46; C11 -0.11 3.54 4.18; H12 -0.11 3.11 5.20; H13 -0.72 4.45 4.20; H14 0.93 3.82 3.94; F15 -1.44 -1.12 1.94; F16 1.40 -1.18 1.91; Ti(s) -0.02 0.16 -1.26; Al(s) 2.04 -1.29 0.15; Al(s) -2.07 -1.28 0.16; Al(s) 2.04 1.57 -0.04; Al(s) -2.09 1.57 -0.05"}, "run_times": ["a search for a fragment's poses with the learned potential PET-MAD (100 atoms): 800 s on 16 vCPUs (Intel Xeon).", "relaxations with a learned potential, and not DFT (100 atoms): 40 s on one shared H100.", "rev-vdW-DF2 relaxation of a slab, 6 runs (84 to 100 atoms): 24 to 843 s each on 16 vCPUs (AMD EPYC, Intel Xeon).", "rev-vdW-DF2 single point on a slab, with a search for lower electronic states, 3 runs (84 to 100 atoms): 22 to 494 s each on 16 vCPUs (AMD EPYC, Intel Xeon).", "r²SCAN+rVV10 single point on a slab, with a search for lower electronic states, 2 runs (84 to 100 atoms): 122 to 187 s each on 16 vCPUs (AMD EPYC).", "optB88-vdW single point on a slab, with a search for lower electronic states, 2 runs (84 to 100 atoms): 37 to 64 s each on 16 vCPUs (AMD EPYC).", "RPBE single point on a slab, with a search for lower electronic states, 2 runs (84 to 100 atoms): 27 to 49 s each on 16 vCPUs (AMD EPYC).", "rev-vdW-DF2 force constants of an adsorbate by finite differences in the DFT code, 3 runs (100 atoms): 724 to 1,291 s each on 16 vCPUs (Intel Xeon)."]}